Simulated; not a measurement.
{"formula": "TmAu", "space_group": "Pm-3m", "property": "relaxed structure and ground state", "method": {"name": "PBE", "program": "VASP 6.6.1", "in_general": "The crystal is relaxed with density functional theory in VASP, a plane-wave PAW code, using PBE, a GGA functional, with spin. DFT starts from a learned potential's guess (PET-MAD or PET-OMat) where that lies near the starting structure, and from the starting structure too where the guess goes far. A few collinear magnetic orders are tried wherever a moment survives, and the relaxation keeps the starting symmetry unless such an order lowers it. All this is at 0 K, for perfectly ordered crystals, without zero-point energy, spin–orbit coupling, a Hubbard U or long-range dispersion forces. VASP gives the energies, forces and stresses, and our own optimiser moves the atoms and the cell, with the stress corrected for the finite cutoff.", "caveats": ["Holding 4f in the core can leave false steps in formation energy against La and Lu, which keep it in the valence. We haven't measured them in PBE. A frozen 4f shell overstates the lanthanides' contraction. In our r²SCAN tests against measured cells, insulators' volumes were typically 2% too large with Pr or Nd and 1 to 2% too small with Dy to Tm, against 0.5% too large with Y, La or Lu.", "Our PAW files hold the 4f electrons of Tm in the core, as those of a trivalent ion, so its 4f moments and levels are left out unless a method treats that shell by name."]}, "notes": ["Tm is calculated as trivalent, with its 4f electrons held in the core, so their moment and levels are left out.", "Holding 4f in the core can leave false steps in formation energy against La and Lu, which keep it in the valence. We haven't measured them in PBE. A frozen 4f shell overstates the lanthanides' contraction. In our r²SCAN tests against measured cells, insulators' volumes were typically 2% too large with Pr or Nd and 1 to 2% too small with Dy to Tm, against 0.5% too large with Y, La or Lu."], "values": {"volume_Å3_per_atom": 22.43, "density_g_per_cm3": 13.55, "formation_energy_eV_per_atom": -0.899, "band_gap_eV": 0.0, "magnetic_order_without_4f_moments": "none"}, "structure": {"cell": {"a": 3.553}, "sites": [["Tm", "1a", 0, 0, 0], ["Au", "1b", 0.5, 0.5, 0.5]], "relaxed_in": "PBE", "starting_structure": "a measured one from the Crystallography Open Database", "before_relaxation": {"space_group": "Pm-3m", "cell": {"a": 3.52}, "sites": [["Tm", "1a", 0, 0, 0], ["Au", "1b", 0.5, 0.5, 0.5]]}}, "measured": ["Measured at an unlisted temperature: a = 3.520 Å (McMasters et al., Journal of the Less Common Metals, 1971; COD 1510316). The relaxed volume is 2.8% larger."], "notes_on_the_results": {"notes": ["Relaxed TmAu: space group Pm-3m, 2 atoms in the primitive cell, 22.43 Å³ per atom, 13.55 g/cm³", "Neighbours: Tm has 8 Au at 3.08 Å and 6 Tm at 3.55 Å. Au has 8 Tm at 3.08 Å and 6 Au at 3.55 Å.", "Formation energy: −0.899 eV per atom, from hcp Tm (space group P6_3/mmc) and fcc Au (space group Fm-3m).", "Magnetism: no moments. No lower state came from starting with parallel or opposed spins. Tm's 4f moment is left out, since its 4f electrons are held in the core.", "Band gap (PBE): none, so it is a metal. The density of states at the Fermi level, averaged over about 0.1 eV, is 0.47 per eV per atom."]}, "run_times": {"this_calculation": ["VASP, PBE single point, 6 runs (light settings): from 10 s (2 atoms, 5×5×5 k-mesh, spin-polarised) to 58 s (4 atoms, 432 k-points, spin-polarised) on 16 vCPUs (AMD EPYC), summing to 2.6 min.", "The learned potential PET-OMat, finite-difference Hessian to precondition DFT's relaxation, 2 runs (2 atoms): 7 s each on 4 vCPUs (Intel Xeon).", "VASP, PBE relaxation, 2 runs (2 atoms, 2 steps): 17 s (11×11×11 k-mesh) and 20 s (2,916 k-points) on 16 vCPUs (AMD EPYC).", "VASP, PBE single point with band energies (2 atoms, 11×11×11 k-mesh, bands at 118 k-points): 14 s on 16 vCPUs (AMD EPYC).", "Together these used 57 vCPU-minutes."]}}